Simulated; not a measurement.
{"formula": "C6H4Cl2N2Ni", "space_group": "Pnma", "property": "dielectric response", "method": {"name": "r²SCAN+rVV10 finite displacements for the vibrations and the Born charges, by forces and Berry phases, and HSE06 perturbation theory for the electronic permittivity, at 0 K, in its magnetic order", "program": "dft", "known_error": "In our tests of this method on magnetic insulators in which HSE06 gave a value, most of them with a U, the electronic permittivity was typically 5% from the measured one (12 crystals, whose mean errors reached 10%), and the static one typically 7% (15, many measured at room temperature, whose mean errors reached 21%), but no tested crystal was molecular or hydrogen-bonded or was made of layers or chains."}, "notes": ["Perturbation theory here doesn't take r²SCAN with spin, so the electronic permittivity is HSE06's, on the same structure.", "Harmonic stretches of bonds to H lie several per cent above the real ones.", "The indices and the reflectance, at normal incidence, hold well below the gap and above the vibrations, and the polarisability is by Clausius and Mossotti's relation. A single permittivity is a mean over directions, and the single index and the reflectance follow from the mean electronic permittivity. The principal indices are listed lowest first, and the birefringence is their spread.", "Tensors have x along a and y in the plane of a and b, and a Born tensor is that of the atom at its site's listed position, with a row for each direction of the field. An element's sites are numbered in the structure's order.", "The listed frequencies are harmonic, at Γ and transverse, with each degenerate set given once, and a negative one is imaginary. Stability away from Γ wasn't calculated.", "The remaining notes are on the crystal's structure and ground state.", "Another structure of this formula may hold other molecules, as an isomer does, and then isn't a form of the same compound.", "Without a U, the gap in r²SCAN+rVV10 of a compound with moments on an open d shell can be several times too narrow.", "r²SCAN+rVV10 can choose the wrong magnetic order, or give one to a crystal that really has none."], "caution": "Some of these results are doubtful; see the notes after them.", "values": {"static_permittivity": null, "electronic_permittivity": 2.91, "ionic_permittivity": null, "refractive_index": 1.71, "principal_refractive_indices": [1.603, 1.689, 1.819], "birefringence": 0.216, "reflectance_below_the_gap": 0.068, "electronic_polarisability_Å3_per_formula_unit": 17.7, "static_permittivity_tensor": null, "electronic_permittivity_tensor": [[2.85, 0, 0], [0, 2.57, 0], [0, 0, 3.31]], "born_charges_e": [{"site": "Ni", "mean": 1.69, "tensor": [[1.12, 0, 0.07], [0, 2.19, 0], [0.23, 0, 1.76]]}, {"site": "C1", "mean": 0.18, "tensor": [[0.18, 0, 0.15], [0, 0.1, 0], [-0.13, 0, 0.27]]}, {"site": "C2", "mean": 0.29, "tensor": [[0.06, 0, -0.02], [0, 0.2, 0], [-0.23, 0, 0.61]]}, {"site": "C3", "mean": -0.05, "tensor": [[-0.1, 0, -0.21], [0, 0.07, 0], [0.12, 0, -0.11]]}, {"site": "C4", "mean": 0.22, "tensor": [[0.3, 0, -0.07], [0, 0.03, 0], [0.29, 0, 0.34]]}, {"site": "C5", "mean": 0.11, "tensor": [[0.17, 0, 0.16], [0, -0.01, 0], [-0.23, 0, 0.18]]}, {"site": "C6", "mean": -0.2, "tensor": [[0.1, 0, -0.24], [0, -0.13, 0], [-0.24, 0, -0.58]]}, {"site": "N1", "mean": -0.53, "tensor": [[-0.46, 0, -0.03], [0, -0.43, 0], [0.14, 0, -0.68]]}, {"site": "N2", "mean": -0.5, "tensor": [[-0.6, 0, 0.05], [0, -0.32, 0], [-0.02, 0, -0.58]]}, {"site": "H1", "mean": 0.21, "tensor": [[0.15, 0, -0.03], [0, 0.21, 0], [0, 0, 0.26]]}, {"site": "H2", "mean": 0.13, "tensor": [[0.15, 0, 0.04], [0, 0.18, 0], [0.05, 0, 0.05]]}, {"site": "H3", "mean": 0.19, "tensor": [[0.3, 0, 0.04], [0, 0.15, 0], [0.09, 0, 0.13]]}, {"site": "H4", "mean": 0.2, "tensor": [[0.21, 0, 0.11], [0, 0.23, 0], [0.05, 0, 0.15]]}, {"site": "Cl1", "mean": -0.96, "tensor": [[-0.84, 0, 0.2], [0, -1.34, 0], [0.17, 0, -0.71]]}, {"site": "Cl2", "mean": -0.98, "tensor": [[-0.73, 0, 0.01], [0, -1.13, 0], [0.13, 0, -1.09]]}], "infrared_active_frequencies_cm-1": [-20, 22, 27, 37, 62, 70, 104, 110, 135, 159, 160, 170, 176, 186, 188, 217, 221, 235, 242, 251, 254, 259, 282, 290, 371, 426, 480, 480, 572, 572, 578, 667, 668, 706, 811, 813, 821, 938, 978, 1016, 1050, 1052, 1081, 1083, 1142, 1143, 1222, 1223, 1233, 1233, 1314, 1315, 1360, 1361, 1441, 1442, 1504, 1504, 1598, 1598, 1629, 1630, 2293, 2294, 3174, 3174, 3192, 3193, 3195, 3195, 3218, 3218], "permittivity_that_each_adds": null, "other_optical_frequencies_cm-1": [-20, 11, 30, 30, 31, 46, 49, 55, 62, 76, 81, 81, 94, 96, 100, 128, 129, 135, 140, 146, 157, 157, 162, 163, 170, 175, 186, 188, 218, 218, 225, 228, 231, 235, 238, 239, 240, 252, 254, 280, 283, 369, 370, 370, 426, 427, 427, 479, 479, 574, 574, 578, 579, 579, 666, 668, 706, 707, 707, 811, 812, 821, 821, 822, 938, 939, 939, 976, 976, 978, 1016, 1016, 1017, 1050, 1050, 1081, 1083, 1141, 1144, 1220, 1225, 1233, 1238, 1315, 1315, 1360, 1360, 1441, 1444, 1503, 1505, 1597, 1598, 1629, 1630, 2295, 2296, 3174, 3175, 3192, 3193, 3195, 3195, 3218, 3218], "highest_polar_longitudinal_frequency_cm-1": 3219}, "structure": {"cell": {"a": 15.461, "b": 3.511, "c": 14.072}, "sites": [["Ni", "4c", 0.0092, 0.25, 0.1108], ["C", "4c", 0.0753, 0.25, 0.3078], ["C", "4c", 0.1103, 0.25, 0.4772], ["C", "4c", 0.1371, 0.25, 0.3804], ["C", "4c", 0.183, 0.25, 0.1941], ["C", "4c", 0.225, 0.25, 0.3569], ["C", "4c", 0.2477, 0.25, 0.2618], ["N", "4c", 0.0899, 0.25, 0.5563], ["N", "4c", 0.0986, 0.25, 0.2165], ["H", "4c", 0.0067, 0.25, 0.3237], ["H", "4c", 0.1982, 0.25, 0.119], ["H", "4c", 0.2743, 0.25, 0.4117], ["H", "4c", 0.3147, 0.25, 0.24], ["Cl", "4c", 0.07, 0.25, 0.8188], ["Cl", "4c", 0.4127, 0.25, 0.5261]], "relaxed_in": "r²SCAN+rVV10", "starting_structure": "a measured one from the Crystallography Open Database"}, "ground_state": {"method": "r²SCAN+rVV10", "program": "dft", "energy_above_hull_meV_per_atom": 256, "magnetic_order": "antiferromagnetic", "kind_of_order_is_decided_in_this_method": false}, "notes_on_the_results": {"notes": ["The static permittivity is too unsure to count as a result. A polar vibration, at 20i cm⁻¹, is too near zero to tell whether the crystal would distort, since for such a vibration a real frequency under 37 cm⁻¹ can't be told from an imaginary one. From the electrons and the real vibrations alone, the static permittivity would be 3.63 along a, 3.92 along b and 4.00 along c, with a mean of 3.85.", "The lowest optical vibration's kinetic energy is 55% N and 29% C, and the highest one's 91% H.", "By site, the lowest vibration's kinetic energy is 54% N1 and 20% C2.", "The structure's symmetry forbids piezoelectricity.", "For comparison, the crystal was relaxed again and calculated wholly in PBEsol, with a U of 6.2 eV on Ni, without dispersion forces. Its volume there is 4.4% larger. Its gap on the k-mesh is then 2.55 eV. That gives a mean electronic permittivity of 3.00 and no firm static one, with the lowest vibration at 27i cm⁻¹. That relaxation, and any run in PBEsol with phonons or Berry phases, count in this record's times, but not in its values.", "The remaining notes are on the crystal's structure and ground state.", "Another structure of this formula, in space group Amm2, lies 7 meV per atom below the crystal.", "The magnetic order is undecided, since the lowest states are too close to rank with confidence."]}, "run_times": {"this_property": ["r²SCAN+rVV10 finite-difference Γ-point phonons with their ground state (60 atoms, 24 k-points, spin-polarised): 86 min on 16 vCPUs (Intel Xeon).", "r²SCAN+rVV10 single point with Berry-phase polarisation, 61 runs (60 atoms, 32 k-points, spin-polarised): 29 s to 3.0 min each on 16 vCPUs (Intel Xeon), summing to 72 min.", "HSE06 single point (60 atoms, 6 k-points, spin-polarised): 1.9 min on 16 vCPUs (Intel Xeon).", "HSE06 DFPT permittivity and Born charges with their ground state (60 atoms, 6 k-points, further k-points of its own for the field's response, spin-polarised): 22 min on 32 vCPUs (Intel Xeon).", "PBEsol+U single point (60 atoms, 20 k-points, spin-polarised): 23 s on 16 vCPUs (Intel Xeon).", "PBEsol+U relaxation, 2 runs (60 atoms, spin-polarised): 51 s (56 k-points, 2 steps) and 54 s (20 k-points, 12 steps) on 16 vCPUs.", "PBEsol+U single point with band energies, 4 runs (60 atoms, 56 k-points, spin-polarised): from 28 s (bands at 9 k-points) to 46 s (bands at 30 k-points) on 16 vCPUs (AMD EPYC), summing to 2.3 min.", "PBEsol+U DFPT Γ-point phonons, permittivity and Born charges with their ground state (60 atoms, 24 k-points, further k-points of its own for the field's response, spin-polarised): 27 min on 16 vCPUs (Intel Xeon).", "Together these used 63 vCPU-hours."]}}